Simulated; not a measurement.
{"formula": "ScPd", "space_group": "Pm-3m", "property": "relaxed structure and ground state", "method": {"name": "r²SCAN+D4", "program": "dft", "in_general": "The crystal is relaxed with density functional theory in a plane-wave PAW code, using r²SCAN+D4, with spin. That is r²SCAN, a meta-GGA functional, with the D4 correction for dispersion forces. DFT starts from a learned potential's guess (PET-MAD or PET-OMat) where that lies near the starting structure, and from the starting structure too where the guess goes far. A few collinear magnetic orders are tried wherever a moment survives, and the relaxation keeps the starting symmetry unless such an order lowers it. All this is at 0 K, for perfectly ordered crystals, without zero-point energy, spin–orbit coupling or a Hubbard U. D4 adds an attraction between pairs of atoms, whose strength goes by their elements, their numbers of neighbours and their estimated charges, and a term for triples. For many elements the pairs' strength can change abruptly with the number of neighbours, which put steps of up to 40 meV per atom in the energies of their measured crystals as we scaled the cells. Such steps turned up with Be, Na, Mg, K, Ca, Cr, Mn, Fe, Co, Ni, Rb, Sr, Tc, Ru, Pd, In, Sn, Cs, Ba, Eu, Re, Os, Tl and Pb, though seldom with some of them. Smaller ones, of up to about 7 meV per atom, also turned up with some of the other elements, most often Mo and W."}, "notes": ["The dispersion term of r²SCAN+D4 can change abruptly with an atom's number of neighbours. As we scaled measured crystals' cells, this put steps of up to 23 meV per atom in the energies of some with Pd. We didn't check this crystal or its elements' references for such a step. One could make its cell and energy wrong."], "values": {"volume_Å3_per_atom": 17.72, "density_g_per_cm3": 7.09, "formation_energy_eV_per_atom": -0.91, "band_gap_eV": 0.0, "magnetic_order": "none"}, "structure": {"cell": {"a": 3.285}, "sites": [["Sc", "1a", 0, 0, 0], ["Pd", "1b", 0.5, 0.5, 0.5]], "relaxed_in": "r²SCAN+D4", "starting_structure": "a measured one from the Crystallography Open Database", "before_relaxation": {"space_group": "Pm-3m", "cell": {"a": 3.283}, "sites": [["Sc", "1a", 0, 0, 0], ["Pd", "1b", 0.5, 0.5, 0.5]]}}, "measured": ["Measured at an unlisted temperature: a = 3.283 Å (Transactions of the Metallurgical Society of AIME 224, 1082, 1962; COD 1523179). The relaxed volume is 0.2% larger."], "notes_on_the_results": {"notes": ["Relaxed ScPd: space group Pm-3m, 2 atoms in the primitive cell, 17.72 Å³ per atom, 7.09 g/cm³", "Neighbours: Sc has 8 Pd at 2.84 Å and 6 Sc at 3.28 Å. Pd has 8 Sc at 2.84 Å and 6 Pd at 3.28 Å.", "Formation energy: −0.910 eV per atom, from hcp Sc (space group P6_3/mmc, ferromagnetic in r²SCAN+D4, unlike the real metal; the moments lower it by about 40 meV per atom) and fcc Pd (space group Fm-3m, ferromagnetic in r²SCAN+D4, unlike the real metal; the moments lower it by about 10 meV per atom).", "Magnetism: no moments. No lower state came from starting with parallel or opposed spins.", "Band gap (r²SCAN+D4): none, so it is a metal. The density of states at the Fermi level, averaged over about 0.1 eV, is 0.59 per eV per atom."]}, "run_times": {"this_calculation": ["r²SCAN+D4 single point, 9 runs: from 1 s (2 atoms, 1,458 k-points, light settings) to 14 s (4 atoms, 1,024 k-points, spin-polarised, light settings) on 4 vCPUs (AMD EPYC), summing to 40 s.", "r²SCAN+D4 relaxation, 2 runs (2 atoms, 4 steps): 7 s (2,916 k-points) and 9 s (5,488 k-points) on 4 vCPUs (AMD EPYC).", "r²SCAN+D4 single point with band energies (2 atoms, 1,372 k-points, bands at 204 k-points): 2 s on 4 vCPUs (AMD EPYC).", "Together these used 3.9 vCPU-minutes."]}}